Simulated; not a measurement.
{"formula": "Sc2IrPd3Si4", "space_group": "P-4m2", "property": "relaxed structure and formation energy", "method": {"name": "r²SCAN", "program": "dft", "known_error": "On alloys and other crystals with few anions or none in our tests, it missed measured formation enthalpies by 0.05 eV per atom and volumes by 1.5% on average. Its competing phases and elements may have used any of our builds. Put on one zero, their energies agreed within 0.13 meV per atom in nine of ten, but about one magnetic run in fifty ended in another state."}, "notes": ["The values with spin–orbit coupling rest on a further run, with no atom moved. All the others leave it out.", "The hull is built from a list of measured and predicted phases of these elements, in the same method. Most of those were relaxed by a learned potential and then loosely by DFT, which in a few left the potential's cell as it was.", "In our tests the cohesive energies of 22 transition metals missed by 0.4 eV per atom on average, and a compound carries its elements' errors in proportion.", "The states at the Fermi level are averaged over about 0.1 eV.", "A label such as Pd1 counts that element's sites, in the structure's order.", "Our list of phases has no other structure of this formula, so none was compared."], "structure": {"cell": {"a": 3.912, "c": 10.401}, "sites": [["Sc", "2g", 0, 0.5, 0.241], ["Pd", "1a", 0, 0, 0], ["Pd", "2g", 0, 0.5, 0.6388], ["Ir", "1b", 0.5, 0.5, 0], ["Si", "1c", 0.5, 0.5, 0.5], ["Si", "1d", 0, 0, 0.5], ["Si", "2g", 0, 0.5, 0.8637]], "relaxed_in": "r²SCAN", "before_relaxation": {"source": "a guess, made by putting other elements into a known structure and scaling its cell", "space_group": "P-4m2", "cell": {"a": 3.989, "c": 10.001}, "sites": [["Sc", "2g", 0, 0.5, 0.2595], ["Pd", "1a", 0, 0, 0], ["Pd", "2g", 0, 0.5, 0.6272], ["Ir", "1b", 0.5, 0.5, 0], ["Si", "1c", 0.5, 0.5, 0.5], ["Si", "1d", 0, 0, 0.5], ["Si", "2g", 0, 0.5, 0.8569]]}}, "values": {"formation_energy_eV_per_atom": -0.834, "energy_above_hull_meV_per_atom": 75, "cohesive_energy_eV_per_atom": 5.45, "band_gap_eV": 0.0, "states_at_fermi_level_per_eV_per_atom": 0.38, "unenhanced_sommerfeld_coefficient_mJ_per_K2_per_mol_of_atoms": 0.9, "density_g_per_cm3": 7.44, "volume_Å3_per_atom": 15.92, "magnetic_order": "none", "formation_energy_with_spin_orbit_eV_per_atom": -0.83, "band_gap_with_spin_orbit_eV": 0.0, "states_at_fermi_level_with_spin_orbit_per_eV_per_atom": 0.39, "dimensions_of_bonding": 3, "is_polar": false, "nearest_neighbours_Å": {"Pd–Si": 2.34, "Ir–Si": 2.42, "Sc–Si": 2.97}, "neighbours": {"Sc": "8 Si (4 at 2.97 and 4 at 3.33 Å), 6 Pd (4 at 3.04 and 2 at 3.18 Å) and 2 Ir at 3.18 Å", "Pd1": "4 Si at 2.42 Å, 4 Ir at 2.77 Å and 4 Sc at 3.18 Å [distorted cuboctahedron]", "Pd2": "5 Si (1 at 2.34 and 4 at 2.43 Å) and 4 Sc at 3.04 Å", "Ir": "4 Si at 2.42 Å, 4 Pd at 2.77 Å and 4 Sc at 3.18 Å [distorted cuboctahedron]", "Si1 and Si2": "4 Pd at 2.43 Å, 4 Si at 2.77 Å and 4 Sc at 3.33 Å [distorted cuboctahedron]", "Si3": "3 Pd (1 at 2.34 and 2 at 2.42 Å), 2 Ir at 2.42 Å and 4 Sc at 2.97 Å"}, "shortest_distances_of_other_pairs_Å": {"Sc–Sc": 3.91, "Pd–Pd": 3.91, "Ir–Ir": 3.91}, "lowest_mixture_of_other_formulas": [{"formula": "Sc5Pd9Si7", "space_group": "P-6", "share_of_atoms": 0.588, "formation_energy_eV_per_atom": -0.944, "structure_is_by_analogy": true}, {"formula": "ScIr3Si7", "space_group": "R-3c", "share_of_atoms": 0.22, "formation_energy_eV_per_atom": -0.715, "structure_is_from": "the Materials Project"}, {"formula": "ScIrSi", "space_group": "Pnma", "share_of_atoms": 0.12, "formation_energy_eV_per_atom": -1.234, "structure_is_from": "the Materials Project"}, {"formula": "Pd2Si", "space_group": "P-62m", "share_of_atoms": 0.072, "formation_energy_eV_per_atom": -0.683, "structure_is_from": "the Materials Project"}], "energy_above_that_mixture_meV_per_atom": 75}, "notes_on_the_results": {"notes": ["DFT reaches this structure both by itself and after a learned potential has taken the relaxation's first steps. No distortion of lower symmetry was looked for, except any that an order of spins or orbitals brings, so the crystal may be unstable against one.", "The formation energy is relative to hcp Sc (ferromagnetic in r²SCAN, unlike the real metal; the moments lower that metal by about 40 meV per Sc atom), fcc Ir, fcc Pd (ferromagnetic in r²SCAN, unlike the real metal; the moments lower that metal by about 10 meV per Pd atom) and diamond Si.", "No lower state came from starting with parallel or opposed spins."]}, "run_times": {"relaxation_and_ground_state": ["The learned potential PET-MAD, first guess at the structure, which DFT may not use (10 atoms): 14 s on 4 vCPUs (AMD EPYC).", "r²SCAN single point, 12 runs: from 10 s (10 atoms, 196 k-points, light settings) to 38 s (20 atoms, 98 k-points, spin-polarised, light settings) on 4 vCPUs (AMD EPYC), summing to 3.6 min.", "r²SCAN single point, 2 runs (20 atoms, spin-polarised, light settings): 16 s (100 k-points) and 19 s (128 k-points) on 16 vCPUs (AMD EPYC).", "r²SCAN relaxation, 2 runs (10 atoms, 5 steps): 11 s (256 k-points) and 14 s (588 k-points) on 16 vCPUs (AMD EPYC).", "r²SCAN relaxation (10 atoms, 100 k-points, 5 steps): 13 s on 4 vCPUs (AMD EPYC).", "r²SCAN single point with band energies (10 atoms, 294 k-points, bands at 149 k-points): 13 s on 16 vCPUs (AMD EPYC).", "r²SCAN single point with density of states (10 atoms, 128 k-points, 1,024-point k-mesh for the density of states): 17 s on 4 vCPUs (AMD EPYC).", "r²SCAN+SOC single point with density of states (10 atoms, 128 k-points, 1,024-point k-mesh for the density of states): 25 s on 16 vCPUs (AMD EPYC).", "Together these used 44 vCPU-minutes."]}}